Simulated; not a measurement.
{"formula": "Cs3MgZn2F9", "space_group": "P-3m1", "property": "relaxed structure and formation energy", "method": {"name": "r²SCAN", "program": "dft", "known_error": "On oxides and halides in our tests, it missed measured formation enthalpies by 0.07 eV per atom and volumes by 1% on average. Its competing phases and elements may have used any of our builds. Put on one zero, their energies agreed within 0.13 meV per atom in nine of ten, but about one magnetic run in fifty ended in another state."}, "notes": ["A learned potential took the relaxation's first steps, and DFT finished it. No distortion of lower symmetry was looked for, except any that an order of spins or orbitals brings, so the crystal may be unstable against one.", "The hull is built from a list of measured and predicted phases of these elements, in the same method. Most of those were relaxed by a learned potential and then loosely by DFT, which in a few left the potential's cell as it was.", "A label such as Cs1 counts that element's sites, in the structure's order.", "The formation energy is relative to bcc Cs, hcp Mg, hcp Zn and F₂ molecules.", "Our list of phases has no other structure of this formula, so none was compared.", "The gap of a halide in r²SCAN is typically 25 to 35% too narrow, by our tests."], "structure": {"cell": {"a": 5.951, "c": 7.29}, "sites": [["Cs", "1a", 0, 0, 0], ["Cs", "2d", "1/3", "2/3", 0.3313], ["Mg", "1b", 0, 0, 0.5], ["Zn", "2d", "1/3", "2/3", 0.8301], ["F", "3e", 0.5, 0, 0], ["F", "6i", 0.1654, 0.8346, 0.6645]], "relaxed_in": "r²SCAN", "before_relaxation": {"source": "a calculated one from the Alexandria database", "space_group": "P-3m1", "cell": {"a": 6.039, "c": 7.404}, "sites": [["Cs", "1a", 0, 0, 0], ["Cs", "2d", "1/3", "2/3", 0.3314], ["Mg", "1b", 0, 0, 0.5], ["Zn", "2d", "1/3", "2/3", 0.8288], ["F", "3e", 0.5, 0, 0], ["F", "6i", 0.1653, 0.8347, 0.6644]]}}, "values": {"formation_energy_eV_per_atom": -2.985, "energy_above_hull_meV_per_atom": 45, "cohesive_energy_eV_per_atom": 3.96, "band_gap_eV": 5.63, "gap_is_direct": false, "least_direct_gap_eV": 5.7, "density_g_per_cm3": 5.38, "volume_Å3_per_atom": 14.91, "magnetic_order": "none", "dimensions_of_bonding": 3, "is_polar": false, "nearest_neighbours_Å": {"Mg–F": 2.08, "Zn–F": 2.11, "Cs–F": 2.96}, "neighbours": {"Cs1": "12 F at 2.98 Å [CsF₁₂ cuboctahedron]", "Cs2": "12 F (3 at 2.96 and 9 at 2.98 Å) [CsF₁₂ cuboctahedron]", "Mg": "6 F at 2.08 Å [MgF₆ octahedron]", "Zn": "6 F (3 at 2.11 and 3 at 2.12 Å) [ZnF₆ octahedron]", "F1": "2 Zn at 2.12 Å (180° apart) and 4 Cs (2 at 2.96 and 2 at 2.98 Å)", "F2": "1 Mg at 2.08 Å, 1 Zn at 2.11 Å and 4 Cs at 2.98 Å"}, "shortest_distances_of_other_pairs_Å": {"Cs–Zn": 3.63, "Cs–Mg": 3.65}, "lowest_mixture_of_other_formulas": [{"formula": "Cs4Zn3F10", "space_group": "Cmce", "share_of_atoms": 0.756, "formation_energy_eV_per_atom": -2.819, "structure_is_from": "the Materials Project"}, {"formula": "MgF2", "space_group": "P4_2/mnm", "share_of_atoms": 0.143, "formation_energy_eV_per_atom": -3.835, "structure_is_from": "the Materials Project"}, {"formula": "Cs7Mg6F19", "space_group": "C2/m", "share_of_atoms": 0.102, "formation_energy_eV_per_atom": -3.472, "structure_is_by_analogy": true}], "energy_above_that_mixture_meV_per_atom": 45}, "notes_on_the_results": {"notes": ["Through its 6 F, Mg shares corners with 6 Zn. Through its 6 F, Zn shares corners with 3 Mg and 3 Zn (Zn–F–Zn 180°). That count leaves out Cs.", "No moments survive from a start with parallel spins.", "The band gap is indirect, from A to Γ. The least direct gap lies at Γ."]}, "run_times": {"relaxation_and_ground_state": ["The learned potential PET-MAD, first guess at the structure, which DFT may not use (15 atoms): 11 s on 4 vCPUs (Intel Xeon).", "r²SCAN single point, 2 runs (15 atoms): 11 s (4×4×4 k-mesh, spin-polarised) and 16 s (240 k-points) on 4 vCPUs.", "r²SCAN relaxation (15 atoms, 4×4×4 k-mesh, 4 steps): 12 s on 4 vCPUs (Intel Xeon).", "r²SCAN single point with band energies, 2 runs (15 atoms, 4×4×4 k-mesh): 8 s (bands at 7 k-points) and 13 s (bands at 39 k-points) on 4 vCPUs (Intel Xeon).", "Together these used 4.7 vCPU-minutes."]}}